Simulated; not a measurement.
{"formula": "BiInRuO6", "space_group": "P-31c", "property": "magnetic ordering temperature, exchange couplings and magnons", "method": {"name": "r²SCAN linear response, with a classical Monte Carlo", "program": "The DFT code and UppASD 6.0.2"}, "notes": ["These values belong to the calculated collinear order, which may well not be the real one, and another order would have others.", "The spins are turned slightly, with all the electrons free to relax, and the energy is mapped on E = −Σ J e·e over pairs of unit vectors, so a positive J favours parallel spins.", "The Curie–Weiss temperature is much rougher than an ordering temperature, and can have the wrong sign where couplings compete.", "A coupling's neighbours are the number of such pairs that an atom of its first site has, on average.", "The values leave out spin–orbit coupling.", "The remaining notes are on the crystal's structure and ground state.", "Without a U, r²SCAN can turn an insulating oxide or halide with moments into a metal.", "The magnetic orders were compared without spin–orbit coupling, which is strong on Ru, and can change which is lowest.", "r²SCAN can give a metal moments that are too large, or that the real one lacks, and can choose the wrong order."], "caution": "Some of these results are doubtful; see the notes after them.", "structure": {"cell": {"a": 5.369, "c": 9.269}, "sites": [["Bi", "2b", 0, 0, 0], ["In", "2c", "1/3", "2/3", 0.25], ["Ru", "2d", "2/3", "1/3", 0.25], ["O", "12i", 0.0288, 0.3728, 0.6326]], "relaxed_in": "r²SCAN", "starting_structure": "a calculated one from the Alexandria database"}, "values": {"curie_temperature_K": 85, "mean_field_temperature_K": 106, "curie_weiss_temperature_K": 106, "model_keeps_the_order": true, "magnon_bandwidth_meV": 76, "mean_spins_with_what_they_induce_μB": {"Ru": 2.08}, "chief_couplings": [{"pair": "Ru–Ru", "distance_Å": 5.37, "neighbours": 6, "J_meV": -2.89}, {"pair": "Ru–Ru", "distance_Å": 5.58, "neighbours": 6, "J_meV": 2.9}, {"pair": "Ru–Ru", "distance_Å": 7.74, "neighbours": 6, "J_meV": 3.57}, {"pair": "Ru–Ru", "distance_Å": 9.42, "neighbours": 6, "J_meV": 0.27}, {"pair": "Ru–Ru", "distance_Å": 9.42, "neighbours": 6, "J_meV": 0.01}, {"pair": "Ru–Ru", "distance_Å": 10.71, "neighbours": 12, "J_meV": 0.22}, {"pair": "Ru–Ru", "distance_Å": 12.1, "neighbours": 6, "J_meV": -0.25}, {"pair": "Ru–Ru", "distance_Å": 12.1, "neighbours": 6, "J_meV": -0.07}]}, "ground_state": {"method": "r²SCAN", "program": "dft", "energy_above_hull_meV_per_atom": 81, "magnetic_order": "ferromagnetic"}, "notes_on_the_results": {"notes": ["An oxide or a halide without a gap is often a false metal, whose couplings can be far from the real crystal's.", "In this calculation it is a metal.", "All of one atom's couplings add up to: Ru +27.5 meV. The model fades them out between 12 and 24 Å, and each sum is of the faded ones, though the chief couplings are given whole.", "In the model this order is stable against every small turn, so no spiral, canting or other order lies lower.", "Couplings that oppose this order cancel 42% of those that favour it. The Monte Carlo's figure is sensitive to errors in that share.", "The magnons are from linear spin-wave theory without anisotropy, and the stiffness D of ħω = Dq² is 316 meV Å², the geometric mean of three principal values that run from 240 to 550. That is an exchange stiffness A of 2.3 pJ/m. But the long waves depend too much on distant couplings for that to be given as a value. The higher magnons would be broadened by the electrons' spin flips.", "The response is on a k-mesh of 486 points, with a smearing of 0.1 eV.", "A metal's distant couplings converge slowly. In our test on 142 metals of up to 16 atoms, by the force theorem, a k-mesh 1.5 times as fine, with the couplings faded out by 36 Å, changed the mean-field temperature by a median 1%. It changed those stiffnesses and magnon speeds that we would give as values by a median 3%, and one in ten by over 14%, and it reversed the order's stability against small turns in 9 of the metals."]}, "run_times": {"this_property": ["r²SCAN single point (18 atoms, 75 k-points, spin-polarised, light settings): 11 s on 4 vCPUs (AMD EPYC).", "r²SCAN single point with exchange couplings (18 atoms, 486 k-points, spin-polarised): 8.7 min on 8 vCPUs (Intel Xeon).", "UppASD, classical Heisenberg Monte Carlo temperature scan with the model's ground state and spin waves (2 spins and 502 couplings per cell, supercells of some thousands of spins): 3.5 min on 2 vCPUs (AMD EPYC).", "Together these used 77 vCPU-minutes."]}}